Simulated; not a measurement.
{"formula": "Cu2WO5", "space_group": "C2/m", "property": "shifts of the vibrations at Γ with pressure", "method": {"name": "harmonic modes at Γ, from force constants by displacements in r²SCAN, in cells with 2% less and more volume, with the shape and atoms relaxed, in the same magnetic order", "program": "The DFT code, with our own scripts for the modes and their slopes", "known_error": "We haven't tested a magnet's slopes against measurement, but in 14 insulators without moments, half of 62 measured slopes, all under 10 cm⁻¹ per GPa, were met within 0.4."}, "notes": ["A Grüneisen parameter is −d ln ν/d ln V, and a slope is that times the frequency over the bulk modulus, both at zero pressure and 0 K.", "In our tests, two codes' Grüneisen parameters differed by up to 0.15 for lines above 170 cm⁻¹, and mostly by up to 0.4 for those from 90 to 150, and none under 90 was compared. For a line near 90 cm⁻¹ that pressure softens fast, they were −5.9 and −4.4.", "Polar modes are taken at their transverse frequencies.", "The magnetic order lowers the symmetry, and so splits some lines. Their means are given.", "The cell's angles change too, so the axes' changes needn't add up to the volume's.", "The values leave out spin–orbit coupling.", "The remaining notes are on the crystal's structure and ground state.", "r²SCAN can choose the wrong magnetic order, or give one to a crystal that really has none."], "caution": "Some of these results are doubtful; see the notes after them.", "values": {"highest_mode_slope_cm-1_per_GPa": 4.2, "highest_mode_gruneisen_parameter": 0.22, "least_gruneisen_parameter_of_modes_from_50_cm-1": -1.1, "modes": [{"frequency_cm-1": 51, "symmetry": "Bg", "allowed_in": "Raman", "gruneisen_parameter": -1.1, "slope_cm-1_per_GPa": -1.1, "kinetic_energy_and_motion": "W 64%, O 36%"}, {"frequency_cm-1": 66, "symmetry": "Au", "allowed_in": "infrared", "gruneisen_parameter": 3.9, "slope_cm-1_per_GPa": 5.0, "kinetic_energy_and_motion": "O 52%, Cu 31%, W 17%"}, {"frequency_cm-1": 73, "symmetry": "Ag", "allowed_in": "Raman", "gruneisen_parameter": 2.6, "slope_cm-1_per_GPa": 3.7, "kinetic_energy_and_motion": "W 77%, O 21%"}, {"frequency_cm-1": 92, "symmetry": "Bu", "allowed_in": "infrared", "gruneisen_parameter": 1.8, "slope_cm-1_per_GPa": 3.3, "kinetic_energy_and_motion": "Cu 42%, O 40%, W 17%"}, {"frequency_cm-1": 100, "symmetry": "Au", "allowed_in": "infrared", "gruneisen_parameter": 0.8, "slope_cm-1_per_GPa": 1.6, "kinetic_energy_and_motion": "Cu 94%"}, {"frequency_cm-1": 103, "symmetry": "Ag", "allowed_in": "Raman", "gruneisen_parameter": 2.4, "slope_cm-1_per_GPa": 4.7, "kinetic_energy_and_motion": "W 60%, O 37%"}, {"frequency_cm-1": 110, "symmetry": "Bg", "allowed_in": "Raman", "gruneisen_parameter": 0.4, "slope_cm-1_per_GPa": 0.9, "kinetic_energy_and_motion": "Cu 93%"}, {"frequency_cm-1": 114, "symmetry": "Bu", "allowed_in": "infrared", "gruneisen_parameter": 1.8, "slope_cm-1_per_GPa": 4.0, "kinetic_energy_and_motion": "Cu 47%, O 33%, W 20%"}, {"frequency_cm-1": 141, "symmetry": "Au", "allowed_in": "infrared", "gruneisen_parameter": 0.2, "slope_cm-1_per_GPa": 0.6, "kinetic_energy_and_motion": "Cu 77%, O 21%"}, {"frequency_cm-1": 145, "symmetry": "Ag", "allowed_in": "Raman", "gruneisen_parameter": 1.1, "slope_cm-1_per_GPa": 3.2, "kinetic_energy_and_motion": "Cu 59%, O 31%"}, {"frequency_cm-1": 151, "symmetry": "Bu", "allowed_in": "infrared", "gruneisen_parameter": 0.4, "slope_cm-1_per_GPa": 1.3, "kinetic_energy_and_motion": "Cu 78%, O 22%"}, {"frequency_cm-1": 162, "symmetry": "Au", "allowed_in": "infrared", "gruneisen_parameter": -0.6, "slope_cm-1_per_GPa": -1.8, "kinetic_energy_and_motion": "O 50%, Cu 49%"}, {"frequency_cm-1": 176, "symmetry": "Bg", "allowed_in": "Raman", "gruneisen_parameter": -0.18, "slope_cm-1_per_GPa": -0.6, "kinetic_energy_and_motion": "O 100%"}, {"frequency_cm-1": 190, "symmetry": "Bg", "allowed_in": "Raman", "gruneisen_parameter": 1.5, "slope_cm-1_per_GPa": 5.6, "kinetic_energy_and_motion": "O 79%, W 16%"}, {"frequency_cm-1": 205, "symmetry": "Ag", "allowed_in": "Raman", "gruneisen_parameter": 1.46, "slope_cm-1_per_GPa": 5.8, "kinetic_energy_and_motion": "O 47%, Cu 41%"}, {"frequency_cm-1": 207, "symmetry": "Au", "allowed_in": "infrared", "gruneisen_parameter": 0.94, "slope_cm-1_per_GPa": 3.8, "kinetic_energy_and_motion": "Cu 49%, O 47%"}, {"frequency_cm-1": 221, "symmetry": "Bu", "allowed_in": "infrared", "gruneisen_parameter": -0.08, "slope_cm-1_per_GPa": -0.3, "kinetic_energy_and_motion": "Cu 87%"}, {"frequency_cm-1": 230, "symmetry": "Au", "allowed_in": "infrared", "gruneisen_parameter": -0.06, "slope_cm-1_per_GPa": -0.3, "kinetic_energy_and_motion": "O 63%, Cu 26%"}, {"frequency_cm-1": 234, "symmetry": "Bu", "allowed_in": "infrared", "gruneisen_parameter": 0.2, "slope_cm-1_per_GPa": 0.9, "kinetic_energy_and_motion": "Cu 44%, W 32%, O 24%"}, {"frequency_cm-1": 256, "symmetry": "Ag", "allowed_in": "Raman", "gruneisen_parameter": 0.57, "slope_cm-1_per_GPa": 2.9, "kinetic_energy_and_motion": "Cu 58%, O 35%"}, {"frequency_cm-1": 282, "symmetry": "Bu", "allowed_in": "infrared", "gruneisen_parameter": -0.01, "slope_cm-1_per_GPa": -0.1, "kinetic_energy_and_motion": "O 87%"}, {"frequency_cm-1": 291, "symmetry": "Bu", "allowed_in": "infrared", "gruneisen_parameter": 1.14, "slope_cm-1_per_GPa": 6.5, "kinetic_energy_and_motion": "Cu 83%"}, {"frequency_cm-1": 318, "symmetry": "Ag", "allowed_in": "Raman", "gruneisen_parameter": 0.27, "slope_cm-1_per_GPa": 1.7, "kinetic_energy_and_motion": "O 85%"}, {"frequency_cm-1": 327, "symmetry": "Bg", "allowed_in": "Raman", "gruneisen_parameter": 0.13, "slope_cm-1_per_GPa": 0.8, "kinetic_energy_and_motion": "O 99%"}, {"frequency_cm-1": 334, "symmetry": "Au", "allowed_in": "infrared", "gruneisen_parameter": 0.1, "slope_cm-1_per_GPa": 0.7, "kinetic_energy_and_motion": "O 86%"}, {"frequency_cm-1": 342, "symmetry": "Bg", "allowed_in": "Raman", "gruneisen_parameter": 0.14, "slope_cm-1_per_GPa": 0.9, "kinetic_energy_and_motion": "O 94%"}, {"frequency_cm-1": 343, "symmetry": "Bu", "allowed_in": "infrared", "gruneisen_parameter": 0.55, "slope_cm-1_per_GPa": 3.7, "kinetic_energy_and_motion": "O 89%"}, {"frequency_cm-1": 347, "symmetry": "Ag", "allowed_in": "Raman", "gruneisen_parameter": 0.61, "slope_cm-1_per_GPa": 4.1, "kinetic_energy_and_motion": "O 87%"}, {"frequency_cm-1": 365, "symmetry": "Ag", "allowed_in": "Raman", "gruneisen_parameter": 0.03, "slope_cm-1_per_GPa": 0.2, "kinetic_energy_and_motion": "O 91%"}, {"frequency_cm-1": 381, "symmetry": "Au", "allowed_in": "infrared", "gruneisen_parameter": -0.2, "slope_cm-1_per_GPa": -1.5, "kinetic_energy_and_motion": "O 78%, Cu 20%"}, {"frequency_cm-1": 409, "symmetry": "Bu", "allowed_in": "infrared", "gruneisen_parameter": -0.13, "slope_cm-1_per_GPa": -1.1, "kinetic_energy_and_motion": "O 84%"}, {"frequency_cm-1": 448, "symmetry": "Bg", "allowed_in": "Raman", "gruneisen_parameter": 1.27, "slope_cm-1_per_GPa": 11.1, "kinetic_energy_and_motion": "O 98%"}, {"frequency_cm-1": 458, "symmetry": "Ag", "allowed_in": "Raman", "gruneisen_parameter": 1.13, "slope_cm-1_per_GPa": 10.1, "kinetic_energy_and_motion": "O 93%"}, {"frequency_cm-1": 475, "symmetry": "Bu", "allowed_in": "infrared", "gruneisen_parameter": 1.49, "slope_cm-1_per_GPa": 13.8, "kinetic_energy_and_motion": "O 88%"}, {"frequency_cm-1": 499, "symmetry": "Au", "allowed_in": "infrared", "gruneisen_parameter": 1.6, "slope_cm-1_per_GPa": 15.5, "kinetic_energy_and_motion": "O 86%"}, {"frequency_cm-1": 528, "symmetry": "Bu", "allowed_in": "infrared", "gruneisen_parameter": 0.67, "slope_cm-1_per_GPa": 6.9, "kinetic_energy_and_motion": "O 88%"}, {"frequency_cm-1": 538, "symmetry": "Ag", "allowed_in": "Raman", "gruneisen_parameter": 0.84, "slope_cm-1_per_GPa": 8.8, "kinetic_energy_and_motion": "O 94%"}, {"frequency_cm-1": 773, "symmetry": "Au", "allowed_in": "infrared", "gruneisen_parameter": 0.08, "slope_cm-1_per_GPa": 1.1, "kinetic_energy_and_motion": "O 89%; stretches W–O"}, {"frequency_cm-1": 773, "symmetry": "Bg", "allowed_in": "Raman", "gruneisen_parameter": 0.02, "slope_cm-1_per_GPa": 0.3, "kinetic_energy_and_motion": "O 89%; stretches W–O"}, {"frequency_cm-1": 797, "symmetry": "Ag", "allowed_in": "Raman", "gruneisen_parameter": -0.1, "slope_cm-1_per_GPa": -1.6, "kinetic_energy_and_motion": "O 89%; stretches W–O"}, {"frequency_cm-1": 814, "symmetry": "Bu", "allowed_in": "infrared", "gruneisen_parameter": -0.02, "slope_cm-1_per_GPa": -0.3, "kinetic_energy_and_motion": "O 90%; stretches W–O"}, {"frequency_cm-1": 885, "symmetry": "Bu", "allowed_in": "infrared", "gruneisen_parameter": 0.12, "slope_cm-1_per_GPa": 2.1, "kinetic_energy_and_motion": "O 91%; stretches W–O"}, {"frequency_cm-1": 888, "symmetry": "Ag", "allowed_in": "Raman", "gruneisen_parameter": 0.15, "slope_cm-1_per_GPa": 2.7, "kinetic_energy_and_motion": "O 89%; stretches W–O"}, {"frequency_cm-1": 963, "symmetry": "Ag", "allowed_in": "Raman", "gruneisen_parameter": 0.19, "slope_cm-1_per_GPa": 3.6, "kinetic_energy_and_motion": "O 99%; stretches W–O"}, {"frequency_cm-1": 968, "symmetry": "Bu", "allowed_in": "infrared", "gruneisen_parameter": 0.22, "slope_cm-1_per_GPa": 4.2, "kinetic_energy_and_motion": "O 98%; stretches W–O"}], "bulk_modulus_GPa": 51, "percent_change_of_axes_for_1_percent_of_volume": {"a": 0.27, "b": 0.42, "c": 0.62}}, "structure": {"cell": {"a": 9.529, "b": 6.509, "c": 8.098, "beta": 121.18}, "sites": [["Cu", "4e", 0.25, 0.25, 0], ["Cu", "4i", 0.0577, 0, 0.198], ["W", "4i", 0.409, 0, 0.6897], ["O", "4i", 0.1545, 0, 0.0339], ["O", "4i", 0.2571, 0, 0.4402], ["O", "4i", 0.3198, 0, 0.8323], ["O", "8j", 0.0364, 0.275, 0.7511]], "relaxed_in": "r²SCAN", "starting_structure": "a calculated one from the Open Quantum Materials Database"}, "ground_state": {"method": "r²SCAN", "program": "dft", "energy_above_hull_meV_per_atom": 69, "magnetic_order": "antiferromagnetic"}, "notes_on_the_results": {"notes": ["Those differ slightly, which adds to the error of any difference between the runs, and can by itself fail a check.", "A separate calculation of its harmonic spectrum, by frozen waves, found no imaginary mode at its own wavevectors.", "The remaining notes are on the crystal's structure and ground state.", "In its magnetic order, a distortion shifts atoms by up to 0.02 Å, which is averaged out in the structure that is given.", "Without a U, the gap in r²SCAN of a compound with moments on an open d shell can be several times too narrow."]}, "run_times": {"this_property": ["r²SCAN relaxation in a fixed cell, 9 runs (32 atoms, 90 k-points, spin-polarised): from 58 s (2 steps) to 1.9 min (5 steps) on 16 vCPUs (AMD EPYC), summing to 13 min.", "r²SCAN finite-difference Γ-point phonons with their ground state (32 atoms, 60 k-points, spin-polarised): 24 min on 16 vCPUs (AMD EPYC).", "r²SCAN finite-difference Γ-point phonons with their ground state, 3 runs (32 atoms, 216 k-points, spin-polarised): 7.8 to 10 h each on 16 vCPUs (AMD EPYC), summing to 28 h.", "Together these used 452 vCPU-hours."]}}